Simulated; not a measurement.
{"formula": "YZrIn2", "space_group": "Cmmm", "property": "plasma frequency and Fermi velocity", "method": {"name": "r²SCAN", "program": "The DFT code and BoltzTraP2 26.3.1", "known_error": "In our tests on 28 metals, its plasma frequencies missed the measured ones by 13% in the median and were mostly too high, most of all in the magnets Fe and FeSn, at 1.7 and 2.6 times the measured."}, "notes": ["BoltzTraP2 interpolated the bands from 1245 irreducible k-points. The sums over the Fermi surface are at 300 K, without spin–orbit coupling. The plasma frequency is Drude's, unscreened. All electrons are taken to have one mean free path λ, which isn't calculated. Correlations that make electrons heavier are left out.", "These are the figures of the magnetic order that is given, and can change much with that order.", "The remaining notes are on the crystal's structure and ground state.", "r²SCAN can give a metal moments that are too large, or that the real one lacks, and can choose the wrong order."], "caution": "The crystal's structure or ground state is in some doubt; see the notes after the results.", "values": {"plasma_frequency_eV": 3.99, "rms_fermi_velocity_1e5_m_per_s": 5.07, "resistivity_times_mean_free_path_1e-16_ohm_m2": 17.1, "lowest_plasma_frequency_eV": 3.23, "highest_plasma_frequency_eV": 4.36, "resistivity_times_mean_free_path_along_best_axis_1e-16_ohm_m2": 13.8, "resistivity_times_mean_free_path_along_worst_axis_1e-16_ohm_m2": 25.3}, "structure": {"cell": {"a": 6.574, "b": 8.938, "c": 3.264}, "sites": [["Y", "2a", 0, 0, 0], ["Zr", "2b", 0.5, 0, 0], ["In", "4f", 0.25, 0.25, 0.5]], "relaxed_in": "r²SCAN", "starting_structure": "a calculated one from the Alexandria database"}, "ground_state": {"method": "r²SCAN", "program": "dft", "energy_above_hull_meV_per_atom": 64, "magnetic_order": "antiferromagnetic", "kind_of_order_is_decided_in_this_method": false}, "notes_on_the_results": {"notes": ["The plasma frequency is 4.36 eV along c, 4.27 along a and 3.23 along b, with a root mean square of 3.99. On their own k-mesh, these sums have 0.57 states per eV and atom at the Fermi level.", "The resistivity times λ is 13.8 × 10⁻¹⁶ Ω m² along c, 15.9 along a and 25.3 along b, with a harmonic mean of 17.1.", "The remaining notes are on the crystal's structure and ground state.", "The magnetic order is undecided, since the lowest states are too close to rank with confidence."]}, "run_times": {"this_property": ["r²SCAN single point with band energies, 7 runs (8 atoms, 1,100 k-points, spin-polarised): from 24 s (bands at 192 k-points) to 50 s (bands at 320 k-points) on 16 vCPUs (Intel Xeon), summing to 4.7 min.", "BoltzTraP2, band interpolation and Boltzmann transport, 4 runs (8 atoms): from 9 s (12 bands, 84 irreducible k-points) to 24 s (14 bands, 1,245 irreducible k-points) on 4 vCPUs (AMD EPYC), summing to 58 s.", "Together these used 79 vCPU-minutes."]}}